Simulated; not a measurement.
{"formula": "GaS", "space_group": "P6_3/mmc", "property": "the gap and the moments in a hybrid functional", "method": {"name": "a hybrid functional, starting from the crystal as relaxed in r²SCAN+rVV10", "program": "dft", "settings": {"hybrid": "r2SCAN0"}, "run_in": "r²SCAN0", "as_run": ["The DFT code calculated the crystal as relaxed in r²SCAN+rVV10, with no atom moved, in r²SCAN0, which has 25% exact exchange at every range, with the rest of exchange and correlation from r²SCAN."], "in_general": "Bands and any moments are made self-consistent in the hybrid from the ground state's magnetic order, with atoms held and without spin–orbit coupling. The less a crystal screens, the more exact exchange it needs. In our tests against 125 nonmagnetic solids' measured gaps, HSE06 was mostly nearer where PBE0 gave under 5 eV, which averaged 0.5 too wide. PBE0 was nearer above. Beyond 6.5 eV both fell short. The DFT code gives the levels and the moments, and our own scripts find the band edges among them."}, "notes": ["The DFT code calculated the crystal as relaxed in r²SCAN+rVV10, with no atom moved, in r²SCAN0, which has 25% exact exchange at every range, with the rest of exchange and correlation from r²SCAN."], "structure": {"cell": {"a": 3.579, "c": 15.565}, "sites": [["Ga", "4f", "1/3", "2/3", 0.1717], ["S", "4f", "1/3", "2/3", 0.6029]], "relaxed_in": "r²SCAN+rVV10", "starting_structure": "a measured one from the Crystallography Open Database"}, "values": {"band_gap_by_r²SCAN0_in_eV": 3.19}, "notes_on_the_results": {"notes": ["Band gap (r²SCAN0): 3.19 eV, indirect, from Γ to M. The least direct gap is 3.73 eV, at Γ. r²SCAN+rVV10's own gap is 1.86 eV, and its least direct gap is 2.24 eV."]}, "run_times": {"this_calculation": ["r²SCAN0 single point with band energies (8 atoms, 98 k-points, bands at 4 k-points): 42 s on 16 vCPUs (Intel Xeon)."]}}